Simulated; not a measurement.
{"subject": "A step of wet etching: the Si–Cl bond of Si(SiH₃)₃–Cl, attacked in water by H₃O⁺ (hydrolysis), with 3 further water molecules", "context": "The cluster is a free molecule that stands for one site of silicon after a halogen's etch, with no lattice to hold it. The etchant is met in acid baths. Clusters and etchants are crossed systematically, so this needn't be a workable etch, and one step's rate isn't a film's etch rate.", "cluster_smiles": "[SiH3][Si:1]([SiH3])([SiH3])[Cl:2]", "etchant_smiles": "[OH3+:3]", "numbered_atoms": "1 is the centre, 2 leaves it, and 3 or an atom like it attacks. Protons on N, O, S and halogens are free to move, so the names are of the starting forms.", "total_charge": 1, "method": {"search": "A learned potential (OrbMol-v2), with a correction for the solvent that we fitted to DFT, searched at random for the complexes, intermediates and saddles, with protons passing directly or by way of the other molecules. It kept only paths on which the named etchant breaks the named bond, though a water may bind the centre too, and which leave the cluster's other bonds whole. So an attack by another of the molecules, on another bond or on a capping group may be faster. Most of that search ran on a quicker network that we taught to copy the potential, which then refined the lowest. All structures are closed shells, so no path by way of radicals, or of the solid's own electrons and holes, was searched.", "structures_and_vibrations": "B3LYP-D4 in PySCF, in a C-PCM continuum of water with SMD's radii (but at least 2 Å for metals), then converged the lowest candidates, followed each saddle downhill to both its ends by relaxations in short steps, and gave the vibrations, by differences of its forces. Its basis is def2-SVP on H to F, and def2-TZVP on heavier atoms without the main groups' f functions, with diffuse functions on N, chalcogens and halogens. Every structure, vibration and energy here is from DFT or beyond. ", "energies": "Final energies are single points by PySCF, in the def2-TZVPD basis with density fitting, in SMD's continuum of water at 25 °C, with SMD18's radii for Br and I and at least 2 Å for each metal. Elements past Kr have def2's scalar-relativistic core potentials, and there is no other relativity, no spin–orbit coupling and no counterpoise correction. The second continuum is C-PCM, with 1.2 times the van der Waals radii (1.32 Å for H, and at least 2.4 Å for metals) and no surface tensions. The values in a vacuum are on the same structures. There most ions with two or more negative charges don't bind their last electrons, which only the basis holds in. CCSD(T) is a composite estimate of its basis limit in a vacuum, with ωB97M-V's solvation energy added: Hartree–Fock in quadruple zeta, MP2's correlation extrapolated from triple and quadruple zeta (both by PySCF), and Psi4's DLPNO-CCSD(T) less its local MP2 in triple zeta, with its normal cut-offs, but for a tight one on pairs and looser ones on triples. The bases are jun-cc-pV(n+d)Z for H, B to F and Al to Cl, cc-pwCVnZ for the d block, and aug-cc-pwCVnZ less its highest diffuse shell for the heavier p block, with core potentials from Cu on. The d block's outer cores and the heavier p block's d shells are correlated, and other cores are frozen. On 14 small reactions of ours, the local approximation was 0.014 eV (0.6% of their mean size) from canonical CCSD(T) on average, and at most 0.04 eV (3%), and bound every complex a little too weakly.", "charges_and_bond_orders": "Charges, Wiberg's bond orders (both in intrinsic atomic orbitals) and frontier levels are ωB97M-V's in SMD. Atoms are numbered by their lines in that point's own structure, and angles are in degrees.", "free_energies": "A free energy adds to each method's energy the zero-point and thermal terms of a rigid rotor and harmonic oscillator, with Grimme's free-rotor entropy for soft modes, at 1 mol/L. Each state is the lowest arrangement that was found for it, with no symmetry number or entropy of conformers, so values are for one bond. Changes of conformer and of hydrogen bonds, the moves of protons away from an intermediate's centre or within the reactants' and products' complexes, and a metal's uptake of water are all taken to be fast.", "barriers_and_rates": "The barrier is the largest rise in free energy along the path, from the separate reactants, their complex, or any intermediate that is reached before that rise's top. B3LYP-D4, with estimated thermal terms, judges which minima off the path are so reached. But where such a minimum seemed deep enough to raise the barrier, and its way in lay within about 30 kJ/mol of that top, ωB97M-V at 25 °C settles it for all methods. Every method's barrier is along the path that is lowest by ωB97M-V, which needn't be its own lowest. Rates are Eyring's, with no tunnelling or recrossing. The continuum is that of pure water at 25 °C at every temperature, which is a rough stand-in for a hot or concentrated bath, and its own entropy is counted in the energy. Bringing molecules together costs a gas's entropy here, so a barrier from the separate reactants probably grows too fast with temperature, by roughly 15 kJ/mol in 100 K, and these rates give no reliable activation energy."}, "known_errors": "These calculations missed their check against measurements, in every method. On 31 measured rates of molecules in water, ωB97M-V's barriers are 13 kJ/mol (17%) off on average, which is over a hundredfold in rate. It orders 49 of 53 clearly different pairs of molecules' rates rightly, but its differences are about as far off as the measured ones are large. Against 19 etch rates of Si, Ge and their compounds, each taken as one site's barrier, it's 27 kJ/mol (30%) off, and orders only 16 of 21 clear pairs rightly, so it doesn't predict selectivities. Its 22 activation energies are 30 kJ/mol (51%) too low on average. No molecule tested an oxidation, fluoride's attack on Si, or any bond of Si or Ge but Si–O, and nothing tested HfO₂, ZrO₂, a low-k film or any III–V compound but AlN. H₃O⁺ has to stay beside the bond, and one of its own few waters attacks, so its barrier is probably higher than in a bath. Water's own path also runs in such a bath, so a barrier above water's doesn't mean that this etchant slows the step. In our own tests, three new searches in place of the one, with an earlier and less thorough way of following them up, moved 102 barriers by 4 kJ/mol (6%) on average, 13 of them by over 10, and by at most 26. Converging and vibrating the structures again in a triple-zeta basis on every atom moved 21 smaller cases' barriers by 1.2 kJ/mol (1.4%) on average, and by at most 4. The forces leave out the grid's response. Adding it, on a finer grid, moved 34 structures' free energies by 0.3 kJ/mol on average (0.4% of a typical barrier), and by at most 3.", "separate_reactants": {"about": "The zero of every level is the cluster alone at 1 mol/L, and the etchant together with its waters at 1 mol/L, each in the continuum.", "cluster": {"centre": "Si2", "centre's_charge": 0.22, "centre's_neighbours": [{"atoms": "Si2–Cl5", "group": "Cl, which leaves", "length_ang": 2.128, "bond_order": 0.82, "charge": -0.38, "hydrogen_bonds_accepted": 0}, {"atoms": "Si2–Si1", "group": "SiH₃", "length_ang": 2.348, "bond_order": 0.97, "charge": 0.42, "angle_from_the_leaving_atom": 107}, {"atoms": "Si2–Si3", "group": "SiH₃", "length_ang": 2.348, "bond_order": 0.97, "charge": 0.41, "angle_from_the_leaving_atom": 106}, {"atoms": "Si2–Si4", "group": "SiH₃", "length_ang": 2.348, "bond_order": 0.97, "charge": 0.42, "angle_from_the_leaving_atom": 107}], "highest_filled_eV": -9.617, "lowest_empty_eV": 0.582}, "etchant_with_its_waters": {"molecules": "H₃O⁺ + 3 H₂O", "highest_filled_eV": -12.24, "imaginary_modes_counted_as_real_per_cm": ["30i"]}}, "mechanism": "associative: the centre takes a new group, and the bond breaks afterwards", "lowest_path_found": [{"point": "the reactants' complex", "molecules": "Si₄H₉Cl + H₃O⁺ + 3 H₂O", "free_energy_at_25_C_kJ_per_mol": {"ωB97M-V": 32.4, "PBE0-D3(BJ)": 31.6, "r²SCAN-D4": 34.6, "LC-ωPBE-D3(BJ)": 30.8, "CCSD(T)": 37.4, "ωB97M-V in C-PCM": 42.9}, "energy_without_thermal_terms_by_ωB97M-V_kJ_per_mol": -22.7, "centre": "Si2", "centre's_charge": 0.22, "centre's_neighbours": [{"atoms": "Si2–Cl5", "group": "Cl, which leaves", "length_ang": 2.144, "bond_order": 0.8, "charge": -0.39, "hydrogen_bonds_accepted": 0}, {"atoms": "Si2–Si1", "group": "SiH₃", "length_ang": 2.35, "bond_order": 0.97, "charge": 0.42, "angle_from_the_leaving_atom": 103}, {"atoms": "Si2–Si3", "group": "SiH₃", "length_ang": 2.357, "bond_order": 0.96, "charge": 0.42, "angle_from_the_leaving_atom": 106}, {"atoms": "Si2–Si4", "group": "SiH₃", "length_ang": 2.35, "bond_order": 0.97, "charge": 0.42, "angle_from_the_leaving_atom": 103}], "imaginary_modes_counted_as_real_per_cm": ["55i"]}, {"point": "saddle 1", "what": "Between the two ends of its descents, Si2–O9 forms.", "unstable_mode_per_cm": "54i", "that_mode_mostly_changes": ["Si2–O9"], "free_energy_at_25_C_kJ_per_mol": {"ωB97M-V": 57.7, "PBE0-D3(BJ)": 63.7, "r²SCAN-D4": 63.2, "LC-ωPBE-D3(BJ)": 63.6, "CCSD(T)": 66.6, "ωB97M-V in C-PCM": 68.7}, "energy_without_thermal_terms_by_ωB97M-V_kJ_per_mol": -11.9, "note": "By ωB97M-V, with the thermal terms, it lies under a neighbouring minimum, and so is no barrier from that side.", "centre": "Si2", "centre's_charge": 0.25, "centre's_neighbours": [{"atoms": "Si2–Cl5", "group": "Cl, which leaves", "length_ang": 2.238, "bond_order": 0.65, "charge": -0.48, "hydrogen_bonds_accepted": 0}, {"atoms": "Si2–Si1", "group": "SiH₃", "length_ang": 2.344, "bond_order": 0.98, "charge": 0.42, "angle_from_the_leaving_atom": 96}, {"atoms": "Si2–Si3", "group": "SiH₃", "length_ang": 2.345, "bond_order": 0.97, "charge": 0.43, "angle_from_the_leaving_atom": 97}, {"atoms": "Si2–Si4", "group": "SiH₃", "length_ang": 2.343, "bond_order": 0.98, "charge": 0.43, "angle_from_the_leaving_atom": 95}, {"atoms": "Si2–O9", "group": "OH₂", "length_ang": 2.451, "bond_order": 0.15, "charge": -0.76, "hydrogen_bonds_accepted": 0, "angle_from_the_leaving_atom": 177}]}, {"point": "intermediate 1", "what": "an adduct", "molecules": "Si₄H₁₁OCl + H₃O⁺ + 2 H₂O", "free_energy_at_25_C_kJ_per_mol": {"ωB97M-V": 59.6, "PBE0-D3(BJ)": 65.2, "r²SCAN-D4": 65.1, "LC-ωPBE-D3(BJ)": 65.4, "CCSD(T)": 71.2, "ωB97M-V in C-PCM": 74.4}, "energy_without_thermal_terms_by_ωB97M-V_kJ_per_mol": -13.4, "centre": "Si2", "centre's_charge": 0.29, "centre's_neighbours": [{"atoms": "Si2–Cl5", "group": "Cl, which leaves", "length_ang": 2.399, "bond_order": 0.47, "charge": -0.58, "hydrogen_bonds_accepted": 0}, {"atoms": "Si2–Si1", "group": "SiH₃", "length_ang": 2.341, "bond_order": 0.98, "charge": 0.41, "angle_from_the_leaving_atom": 88}, {"atoms": "Si2–Si3", "group": "SiH₃", "length_ang": 2.34, "bond_order": 0.98, "charge": 0.42, "angle_from_the_leaving_atom": 88}, {"atoms": "Si2–Si4", "group": "SiH₃", "length_ang": 2.34, "bond_order": 0.98, "charge": 0.42, "angle_from_the_leaving_atom": 88}, {"atoms": "Si2–O9", "group": "OH₂", "length_ang": 2.063, "bond_order": 0.31, "charge": -0.71, "hydrogen_bonds_accepted": 0, "angle_from_the_leaving_atom": 178}]}, {"point": "saddle 2", "what": "Between the two ends of its descents, Si2–Cl5 breaks and H26 moves from O9 to O8.", "unstable_mode_per_cm": "539i", "that_mode_mostly_changes": ["O8–H26", "O9–H26"], "free_energy_at_25_C_kJ_per_mol": {"ωB97M-V": 78.2, "PBE0-D3(BJ)": 79.7, "r²SCAN-D4": 75.0, "LC-ωPBE-D3(BJ)": 81.1, "CCSD(T)": 92.9, "ωB97M-V in C-PCM": 94.3}, "energy_without_thermal_terms_by_ωB97M-V_kJ_per_mol": 10.3, "centre": "Si2", "centre's_charge": 0.38, "centre's_neighbours": [{"atoms": "Si2–Cl5", "group": "Cl, which leaves", "length_ang": 3.052, "bond_order": 0.12, "charge": -0.67, "hydrogen_bonds_accepted": 1}, {"atoms": "Si2–Si1", "group": "SiH₃", "length_ang": 2.349, "bond_order": 0.97, "charge": 0.4, "angle_from_the_leaving_atom": 74}, {"atoms": "Si2–Si3", "group": "SiH₃", "length_ang": 2.354, "bond_order": 0.98, "charge": 0.41, "angle_from_the_leaving_atom": 93}, {"atoms": "Si2–Si4", "group": "SiH₃", "length_ang": 2.349, "bond_order": 0.98, "charge": 0.42, "angle_from_the_leaving_atom": 73}, {"atoms": "Si2–O9", "group": "OH₂", "length_ang": 1.794, "bond_order": 0.56, "charge": -0.75, "hydrogen_bonds_accepted": 0, "angle_from_the_leaving_atom": 162}], "other_changing_bonds": [{"atoms": "O8–H26", "length_ang": 1.221, "bond_order": 0.41}, {"atoms": "O9–H26", "length_ang": 1.199, "bond_order": 0.43}]}, {"point": "the products' complex", "molecules": "Si₄H₁₀O + Cl⁻ + 2 H₃O⁺ + H₂O", "energy_without_thermal_terms_by_ωB97M-V_kJ_per_mol": -3.9, "centre": "Si2", "centre's_charge": 0.46, "centre's_neighbours": [{"atoms": "Si2–Cl5", "group": "Cl, which leaves", "length_ang": 3.952, "bond_order": 0, "charge": -0.7, "hydrogen_bonds_accepted": 2}, {"atoms": "Si2–Si1", "group": "SiH₃", "length_ang": 2.352, "bond_order": 0.97, "charge": 0.39}, {"atoms": "Si2–Si3", "group": "SiH₃", "length_ang": 2.349, "bond_order": 0.98, "charge": 0.4}, {"atoms": "Si2–Si4", "group": "SiH₃", "length_ang": 2.355, "bond_order": 0.96, "charge": 0.36}, {"atoms": "Si2–O6", "group": "OH", "length_ang": 1.703, "bond_order": 0.69, "charge": -0.83, "hydrogen_bonds_accepted": 1}]}], "barrier": {"range_over_the_methods_kJ_per_mol": 19.3, "that_range_as_percent_of_ωB97M-V's_barrier": 25, "by_ωB97M-V_it_runs": "from the separate reactants to saddle 2", "its_parts_by_ωB97M-V_kJ_per_mol": {"energy_in_a_vacuum": 94.9, "the_continuum": -84.7, "zero_point_energy": 6.7, "thermal_enthalpy": -6.2, "minus_T_times_entropy": 67.5}, "the_same_rise_by_the_structures'_B3LYP-D4_kJ_per_mol": 89.4}, "rates": [{"celsius": 25, "barrier_by_ωB97M-V_kJ_per_mol": 78.2, "log10_of_the_rate_per_second_with_1_mol_per_L_of_etchant": {"ωB97M-V": -0.9, "PBE0-D3(BJ)": -1.2, "r²SCAN-D4": -0.3, "LC-ωPBE-D3(BJ)": -1.4, "CCSD(T)": -3.5, "ωB97M-V in C-PCM": -3.7}, "log10_of_the_dilute_rate_constant_from_the_separate_reactants_by_ωB97M-V_L_per_mol_s": -0.9}, {"celsius": 80, "barrier_by_ωB97M-V_kJ_per_mol": 90.1, "log10_of_the_rate_per_second_with_1_mol_per_L_of_etchant": {"ωB97M-V": -0.5, "PBE0-D3(BJ)": -0.7, "r²SCAN-D4": 0.0, "LC-ωPBE-D3(BJ)": -0.9, "CCSD(T)": -2.6, "ωB97M-V in C-PCM": -2.8}}, {"celsius": 160, "barrier_by_ωB97M-V_kJ_per_mol": 107.2, "log10_of_the_rate_per_second_with_1_mol_per_L_of_etchant": {"ωB97M-V": 0.0, "PBE0-D3(BJ)": -0.2, "r²SCAN-D4": 0.4, "LC-ωPBE-D3(BJ)": -0.3, "CCSD(T)": -1.7, "ωB97M-V in C-PCM": -1.9}}], "net_reaction": {"about": "That bond's reaction with the neutral reagent, between separate molecules in the continuum with no explicit water, each at 1 mol/L but for water, which is pure. Against eight measured equilibria, ωB97M-V's net reactions are 28 kJ/mol (109%) too favourable for the four in which HF replaces a borate's OH, and 6 (47%) off on average for the rest.", "smiles": "O + [SiH3][Si]([SiH3])([SiH3])Cl >> Cl + O[Si]([SiH3])([SiH3])[SiH3]", "free_energy_at_25_C_kJ_per_mol": {"ωB97M-V": 22.1, "PBE0-D3(BJ)": 27.0, "r²SCAN-D4": 20.6, "LC-ωPBE-D3(BJ)": 23.1, "CCSD(T)": 24.1, "ωB97M-V in C-PCM": 15.8}, "energy_without_thermal_terms_by_ωB97M-V_kJ_per_mol": 36.6}, "other_saddles_or_held_points": {"about": "These are the structures' own B3LYP-D4 energies, with no thermal terms, above the reactants' complex. None is on the paths above.", "list": [{"between": ["the reactants' complex", "an adduct"], "is_a_saddle": true, "energy_kJ_per_mol": 32.5, "changing_bonds_ang": ["Si–Cl 2.54", "Si–O 1.94", "O–H 1.19", "O–H 1.24"]}]}, "starts_in_the_search": 11368, "series": ["Si–Cl, with H or SiH₃ on the centre, in which what changes is the number of SiH₃ groups on the centre", "Si(SiH₃)₃–Cl with each etchant"], "structures_ang": {"the separate cluster": ["Si 0.657 1.879 1.065", "Si -0.379 0.236 -0.254", "Si 1.070 -0.647 -1.876", "Si -1.388 -1.443 1.040", "Cl -1.948 1.209 -1.313", "H -0.328 2.460 2.014", "H 1.196 2.957 0.197", "H 1.770 1.257 1.828", "H 1.616 0.451 -2.715", "H 2.188 -1.349 -1.195", "H 0.336 -1.608 -2.739", "H -2.103 -2.399 0.157", "H -0.334 -2.166 1.799", "H -2.352 -0.836 1.992"], "the reactants' complex": ["Si -2.537 -0.686 -0.756", "Si -0.902 0.789 -1.576", "Si 1.041 -0.279 -2.378", "Si -0.472 2.678 -0.246", "Cl -1.857 1.631 -3.300", "O -0.849 0.152 2.891", "O 0.739 -3.076 0.627", "O 3.011 0.396 1.179", "O 0.634 -0.530 0.907", "H -2.109 -1.361 0.492", "H -2.809 -1.712 -1.797", "H -3.786 0.077 -0.497", "H 1.107 -0.117 -3.853", "H 1.008 -1.728 -2.052", "H 2.254 0.325 -1.771", "H 0.283 2.337 0.983", "H 0.320 3.643 -1.053", "H -1.762 3.313 0.131", "H -1.782 -0.047 2.706", "H -0.819 1.115 3.019", "H 0.045 -0.264 1.702", "H 0.619 -3.276 -0.317", "H 0.012 -3.540 1.076", "H 3.325 0.662 0.299", "H 3.035 1.209 1.710", "H 0.669 -1.551 0.830", "H 1.580 -0.159 1.046"], "saddle 1": ["Si 2.077 0.689 -0.505", "Si 0.357 1.838 0.599", "Si -1.340 2.846 -0.665", "Si -0.045 1.368 2.859", "Cl 1.543 3.693 0.997", "O -0.929 -1.181 -2.395", "O 0.248 -3.147 -1.285", "O 0.274 -2.459 1.168", "O -1.048 -0.138 0.240", "H 1.686 -0.658 -0.985", "H 2.520 1.501 -1.670", "H 3.227 0.549 0.428", "H -2.057 1.882 -1.537", "H -2.324 3.475 0.257", "H -0.753 3.913 -1.518", "H -0.739 0.076 3.090", "H 1.255 1.345 3.581", "H -0.874 2.463 3.430", "H -1.738 -1.398 -2.888", "H -0.242 -2.379 -1.780", "H -0.362 -0.694 -3.017", "H 0.269 -2.923 -0.276", "H -0.260 -3.970 -1.410", "H -0.143 -3.077 1.790", "H 1.166 -2.291 1.518", "H -1.104 -0.397 -0.703", "H -0.664 -0.926 0.679"], "intermediate 1": ["Si 2.111 0.711 -0.461", "Si 0.177 1.549 0.558", "Si -1.355 2.786 -0.706", "Si -0.099 1.338 2.872", "Cl 1.370 3.590 0.967", "O -0.959 -1.095 -2.324", "O 0.251 -3.126 -1.342", "O 0.290 -2.461 1.132", "O -0.913 -0.175 0.249", "H 1.936 -0.676 -0.970", "H 2.492 1.580 -1.605", "H 3.230 0.706 0.519", "H -2.418 1.934 -1.309", "H -2.008 3.800 0.162", "H -0.643 3.489 -1.804", "H -0.821 0.092 3.250", "H 1.231 1.323 3.534", "H -0.872 2.499 3.387", "H -1.807 -1.264 -2.768", "H -0.250 -2.349 -1.797", "H -0.425 -0.581 -2.954", "H 0.282 -2.932 -0.331", "H -0.254 -3.949 -1.486", "H -0.165 -3.052 1.755", "H 1.183 -2.328 1.493", "H -1.030 -0.428 -0.701", "H -0.534 -0.983 0.678"], "saddle 2": ["Si -1.506 1.553 -0.147", "Si -0.679 -0.496 -0.942", "Si -2.341 -1.575 -2.212", "Si 0.640 -2.092 0.168", "Cl -2.071 -1.103 1.705", "O 0.087 0.259 3.144", "O 1.835 1.350 1.560", "O 2.466 1.047 -1.121", "O 0.529 0.037 -2.157", "H -2.989 1.522 -0.097", "H -1.112 2.587 -1.150", "H -0.971 1.980 1.166", "H -3.590 -1.715 -1.424", "H -2.628 -0.767 -3.429", "H -1.883 -2.923 -2.641", "H -0.131 -3.348 0.324", "H 1.169 -1.654 1.479", "H 1.806 -2.382 -0.716", "H -0.300 0.976 3.682", "H 2.690 1.231 2.011", "H 0.759 0.683 2.490", "H 1.661 2.307 1.612", "H -0.686 -0.205 2.630", "H 3.236 0.455 -1.187", "H 2.275 1.158 -0.151", "H 1.509 0.541 -1.685", "H 0.227 0.574 -2.912"], "the products' complex": ["Si -0.885 2.867 -1.849", "Si -0.632 1.369 -0.054", "Si -1.803 2.112 1.842", "Si 1.644 1.064 0.469", "Cl -0.289 -1.179 -3.055", "O -1.337 -0.131 -0.447", "O 1.177 -2.831 0.913", "O 1.886 -2.370 -1.533", "O -1.309 -2.086 1.101", "H -0.578 4.238 -1.360", "H 0.036 2.543 -2.968", "H -2.285 2.836 -2.350", "H -1.179 3.365 2.341", "H -1.741 1.081 2.913", "H -3.229 2.375 1.515", "H 2.237 2.366 0.876", "H 1.794 0.098 1.591", "H 2.395 0.541 -0.703", "H -1.065 -0.512 -1.333", "H -1.359 -1.240 0.467", "H 1.104 -1.932 -2.062", "H 1.733 -2.319 1.527", "H 1.323 -3.766 1.142", "H 1.602 -2.540 -0.563", "H 2.630 -1.737 -1.520", "H -0.344 -2.407 1.092", "H -1.524 -1.804 2.010"]}, "run_times": ["search by a learned potential (OrbMol-v2) plus a model of solvation (27 atoms): 756 s on 32 vCPUs (AMD EPYC).", "convergence of saddles, with the descents to their ends, by B3LYP-D4 in C-PCM water, in PySCF, 4 runs (27 atoms): 176 to 990 s each on 8 vCPUs (AMD EPYC).", "relaxation of the lowest candidates by B3LYP-D4 in C-PCM water, in PySCF, 3 runs (27 atoms): 415 to 555 s each on 8 vCPUs (AMD EPYC, Intel Xeon).", "vibrations by B3LYP-D4 in C-PCM water, in PySCF, 7 runs (14 to 27 atoms): 125 to 1,305 s each on 16 vCPUs (AMD EPYC).", "search by a learned potential (OrbMol-v2) plus a model of solvation, 3 runs (13 to 15 atoms): 21 to 310 s each on 16 vCPUs (AMD EPYC).", "relaxation of the lowest candidates by B3LYP-D4 in C-PCM water, in PySCF, 5 runs (2 to 15 atoms): 16 to 107 s each on 4 vCPUs (AMD EPYC).", "vibrations by B3LYP-D4 in C-PCM water, in PySCF, 3 runs (2 to 13 atoms): 7 to 149 s each on 4 vCPUs (AMD EPYC, Intel Xeon).", "search by a learned potential (OrbMol-v2) plus a model of solvation, 2 runs (2 to 3 atoms): 9 to 10 s each on 4 vCPUs (AMD EPYC).", "def2-TZVPD single points in PySCF, in four functionals in SMD water, and in ωB97M-V also in C-PCM and a vacuum, 10 runs (2 to 27 atoms): 9 to 781 s each on 4 vCPUs (AMD EPYC)."]}